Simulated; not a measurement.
{"formula": "MgAgZn4", "space_group": "F-43m", "property": "Bader charges", "method": {"name": "r²SCAN, with Bader's analysis of the density", "program": "our DFT code", "known_error": "In our tests on over 100 crystals, our DFT code's and VASP's mean charges of an element differed by 0.01 e in the median, and by about 0.3 e at most, in perchlorates, where our DFT code's match a calculation with all the electrons."}, "notes": ["A Bader charge is not an oxidation state: in a salt it's usually smaller, and in an alloy it also counts how the atoms share the space.", "Our own script averages the atoms' charges, and gives any maximum of the density on a bond between two like atoms of a non-metal or metalloid to those atoms.", "Electrons between the atoms, as in an electride, count as an atom's unless the density has a maximum there."], "values": {"mean_charges_e": {"Mg": 1.59, "Ag": -0.44, "Zn": -0.29}, "mean_basin_volumes_Å3": {"Mg": 6.3, "Ag": 21.2, "Zn": 16.2}}, "structure": {"cell": {"a": 7.176}, "sites": [["Mg", "4a", 0, 0, 0], ["Ag", "4c", 0.25, 0.25, 0.25], ["Zn", "16e", 0.6249, 0.6249, 0.6249]], "relaxed_in": "r²SCAN", "starting_structure": "a calculated one from the Alexandria database"}, "ground_state": {"method": "r²SCAN", "program": "our DFT code", "energy_above_hull_meV_per_atom": 0, "magnetic_order": "none"}, "run_times": {"this_property": ["Our DFT code, r²SCAN single point with Bader charges (6 atoms, 1,024 k-points): 13 s on 4 vCPUs (AMD EPYC)."]}}